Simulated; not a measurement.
{"formula": "LiPdInF6", "space_group": "P4_2nm", "property": "magnetic ground state among collinear orders", "method": {"name": "r²SCAN", "program": "dft", "known_error": "On insulators without a U in our tests, it told rightly whether a magnet has a net moment or is an antiferromagnet in 124 of 135, missed measured ordered moments by 0.4 μB on average, and gave an order to 9 of 22 that really have none. Its competing phases and elements may have used any of our builds. Put on one zero, their energies agreed within 0.13 meV per atom in nine of ten, but about one magnetic run in fifty ended in another state."}, "notes": ["The moments are spins alone, and a site's is that within a sphere whose radius is about 0.4 of its atom's shortest bond.", "A label such as F1 counts that element's sites, in the structure's order."], "caution": "Some of these results are doubtful; see the notes after them.", "structure": {"cell": {"a": 4.871, "c": 9.729}, "sites": [["Li", "2a", 0, 0, 0], ["Pd", "2a", 0, 0, 0.3317], ["In", "2a", 0, 0, 0.6656], ["F", "4c", 0.1874, 0.1874, 0.8337], ["F", "4c", 0.1977, 0.1977, 0.1574], ["F", "4c", 0.2024, 0.2024, 0.5057]], "relaxed_in": "r²SCAN", "starting_structure": "a calculated one from the Alexandria database"}, "values": {"magnetic_order": "antiferromagnetic", "kind_of_order_is_decided_in_this_method": true, "net_moment_μB_per_formula_unit": 0.0, "site_moments_μB": {"Pd": [1.43, -1.43], "F1": [0.06, -0.06], "F2": [0.07, -0.07], "F3": [0.07, -0.07]}, "list_of_orders": [{"order": "the ground state's order (spins opposed in half of the Pd–Pd pairs at 4.87 Å and half at 5.96 Å)", "energy_meV_per_magnetic_atom": -4.3}, {"order": "parallel spins", "energy_meV_per_magnetic_atom": 0}, {"order": "spins opposed in all of the Pd–Pd pairs at 4.87 Å and half at 5.96 Å", "energy_meV_per_magnetic_atom": 0.1}, {"order": "spins opposed in none of the Pd–Pd pairs at 4.87 Å and half at 5.96 Å", "energy_meV_per_magnetic_atom": 0.4}]}, "ground_state": {"method": "r²SCAN", "program": "dft", "energy_above_hull_meV_per_atom": 22}, "notes_on_the_results": {"notes": ["By their coarse meshes of k-points, the list's energies can be several meV off.", "Spins are opposed in half of the Pd–Pd pairs at 4.87 Å and in half at 5.96 Å. The spins form (100) layers 2.4 Å apart, two up and two down.", "This is the lowest state found from eight collinear starts. The list's distances and energies, per Pd, are from rougher runs with fewer k-points, on the structure relaxed from parallel spins. With the full k-points, and relaxed only where that promised a gain, this state lies 4.3 meV per Pd below parallel spins. Relaxing this order promised next to no gain, so its structure is the one to which the parallel start relaxed. The list leaves out further states, from +0.9 up.", "Without a U, the gap in r²SCAN of a compound with moments on an open d shell can be several times too narrow."]}}